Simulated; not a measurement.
{"formula": "CaTi2O4", "space_group": "Cmcm", "property": "vacancy", "of": {"defect": "Ca vacancy", "charge": 0}, "method": {"name": "r²SCAN+U (U = 1.4 eV on Ti) supercell, relaxed in a fixed cell", "program": "dft"}, "notes": ["Those differ slightly, which adds to the error of any difference between the runs, and can by itself fail a check.", "It is in an antiferromagnetic supercell of 112 atoms that repeats every 10.5 Å.", "In the compound the chemical potential of Ca is at most its element's, and wherever it is lower, the vacancy costs less by as much.", "Only the neutral defect was calculated, though in a crystal with a gap a charged one may cost less.", "The remaining notes are on the crystal's structure and ground state.", "r²SCAN+U can choose the wrong magnetic order, or give one to a crystal that really has none.", "A U can give moments to a compound with one d electron that really has none, as it does the metal SrVO₃, and VO₂, whose ions really pair."], "caution": "The crystal's structure or ground state is in some doubt; see the notes after the results.", "values": {"formation_energy_with_its_atom_put_in_its_element_eV": 3.57, "element_as": "fcc Ca (space group Fm-3m)", "change_of_net_moment_muB": 0.0}, "structure": {"cell": {"a": 3.094, "b": 10.025, "c": 9.986}, "sites": [["Ca", "4c", 0, 0.1142, 0.25], ["Ti", "8f", 0, 0.368, 0.0678], ["O", "4a", 0, 0, 0], ["O", "4c", 0, 0.4408, 0.25], ["O", "8f", 0, 0.2722, 0.6072]], "relaxed_in": "r²SCAN+U (U = 1.4 eV on Ti)", "starting_structure": "a measured one from the Crystallography Open Database"}, "ground_state": {"method": "r²SCAN+U", "program": "dft", "energy_above_hull_meV_per_atom": 0, "magnetic_order": "antiferromagnetic"}, "notes_on_the_results": {"notes": ["Relaxing moves the nearest atoms: 8 O by 0.03 to 0.18 Å outwards.", "The crystal's gap in r²SCAN+U is 1.26 eV, and the vacancy leaves 6.0 empty states in it, about 0.9 eV above the valence band. Further empty levels lie down to about 0.2 eV under the conduction band.", "If Ca's charge in the crystal is +2, as was assumed, its vacancy leaves two holes. A U can hold them on single atoms, so relaxations were started with them on chosen atoms, and with none chosen. In the lowest, they go mainly to 2 Ti at 3.1 Å from the empty site. The moment within those atoms' spheres is 0.0 μB, against 0.6 in the crystal. Of the three starts, two ended in that state. The start on 1 Ti at 3.1 Å and 1 Ti at 4.4 Å ended with them on 1 Ti at 3.1 Å and 1 Ti at 4.4 Å, 0.03 eV higher, and with a net moment of 2.0 μB in the cell against the lowest's 0.0. No start put a lone hole on a single anion. Other placements may be lower.", "A learned potential (PET-OMat) gave DFT its first guess, and found no other low minimum by pushing the atoms around this vacancy. Two further starting structures for DFT had a new bond between two of the vacancy's anions. Those gave no clearly lower form.", "The remaining notes are on the crystal's structure and ground state.", "Only estimates put some other structures of this formula higher, so one may still be lower. They rest on stored DFT results in the DFT code's r²SCAN+U+rVV10, shifted by a fit to the scale of the DFT code's r²SCAN+U. Only the shift depends on structures that a learned potential relaxed.", "The lowest calculated mixture of competing phases rests on the fitted energy of Ti, with which that metal's compounds are usually off by 0.1 eV for each of its atoms, and seldom by over 0.3. Alloys and other metal-rich compounds of Ti are left out in r²SCAN+U, and one of them might lower the mixture."]}, "run_times": {"this_property": ["The learned potential PET-OMat, relaxations of a supercell with a vacancy (111 atoms, 1 defect position): 47 s on 16 vCPUs (AMD EPYC).", "r²SCAN+U relaxation in a fixed cell, 9 runs (5 k-points, spin-polarised): from 1.9 min (112 atoms, 5 steps) to 12 min (111 atoms, 10 steps) on 16 vCPUs (AMD EPYC), summing to 56 min.", "r²SCAN+U single point (28 atoms, 20 k-points, spin-polarised): 19 s on 4 vCPUs (AMD EPYC).", "r²SCAN+U single point, 3 runs (spin-polarised): from 14 s (28 atoms, 72 k-points) to 3.7 min (111 atoms, 18 k-points) on 16 vCPUs (AMD EPYC), summing to 7.5 min.", "r²SCAN+U relaxation in a fixed cell, with its SCF unconverged (111 atoms, 5 k-points, spin-polarised, 2 steps): 30 min on 16 vCPUs (AMD EPYC).", "r²SCAN+U relaxation in a fixed cell (111 atoms, 5 k-points, spin-polarised, 12 steps): 1.7 h on 32 vCPUs (AMD EPYC).", "Together these used 79 vCPU-hours.", "Its runs, timed or not, include those on the perfect crystal, but not any shared ones behind its element's energy."]}}